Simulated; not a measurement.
{"property": "core-level binding energies and their shifts (XPS)", "surface": "bare NiAl(110)", "species": "GeH4 (germane), after a reaction on the surface. It is split into GeH3 (bonded to the surface's Ni) and H (bonded to the surface's Ni). Within the adsorbate 1 Ge–H bond opened.", "structure_from": "r²SCAN+rVV10 in our DFT code relaxed it, after a search with a learned potential. That search was for the whole adsorbate and met this product on the way, so other products may lie lower, and the barrier to it wasn't calculated. In that functional it lies at -1.41 eV from the clean slab and the free adsorbate.", "series": ["Core levels of the products of the adsorption of the hydrides of Ge, As, Se and Br on bare NiAl(110), changing the element", "Core levels of the products of the adsorption of the compounds MH4 on bare NiAl(110), changing the central atom M", "Core levels of the products of the adsorption of GeH4 on bare silicides and aluminides, changing the compound"], "slab": "The slab was cut from the bulk crystal, with 4 atomic layers. The lowest 2 are held at the bulk's places. Here its cell has 32 Ni, 32 Al, Ge and 4 H in all, on 0.92 nm², which makes 1.08 of the added species per nm².", "definition": "A binding energy is the energy that takes one electron out of that atom's core shell, with the other electrons relaxed and the nuclei held, as in the main line of an X-ray photoelectron spectrum (XPS). It counts from the Fermi level. For a shift from a gas, the clean face's work function is added. A shift is this line less the other, so that a positive one is a higher binding energy. Its initial-state part is the change in the depth of the shell's Kohn–Sham level without a hole, and its final-state part is the rest, which is negative where the hole is better screened. Satellites, multiplets and vibrations are left out.", "method": "Plane-wave PAW DFT in VASP 6.6.1, in r²SCAN, RPBE and PBEsol, all on that one structure, with a cutoff of 450 eV, real-space projectors, Gaussian smearing of 0.15 eV, a Γ-centred 3×3 mesh, and the Coulomb kernel cut off across the vacuum. The PAW files are Ni, Al_GW, Ge_d and H. Each energy is the difference of two self-consistent total energies, with and without the hole (ΔSCF). The hole is spherical and has no spin, and the rest of the core is frozen. The runs have no spin. The electron goes to the Fermi level. Our own classical correction, for a charge and its mirror image with the calculated dipole, takes out the repulsion of the hole's periodic images. Ge's 3d shell is in the valence, so a hole in its 3p shell stands in for one in 3d. Charges are Bader's, from critic2, and count the hole's own. They're only a rough guide to a shift, since a hole makes its atom's basin swell, and the border between two atoms of one element moves easily. So a species' gain of Bader electrons overstates what the hole draws from the slab, most of all where its atom is bonded to the surface. A bond here is a distance within about 0.4 Å of the sum of two covalent radii.", "scale": "The calculation gives only differences, so each functional is made to match one measured line of each element, which no shift depends on: Ge 3d5/2 at 36.85 eV in GeH4 gas (our estimate from the unresolved doublet's 36.9 eV in Perry and Jolly, 1973, on a later calibration); Ni 2p3/2 at 852.8 eV from the Fermi level in NiAl (as given by Hsu et al., 1988); Al 2p3/2 at 72.7 eV from the Fermi level in aluminium (as given by Preobrajenski et al., 2021).", "known_errors": "Our lab check was on faces of metals, clean and with atoms or small molecules. r²SCAN missed 19 measured shifts of the substrate's own top atoms by 0.07 eV on average, or 20% of their mean size (RPBE by 0.06 eV and PBEsol by 0.06 eV), and by 0.1 at most, and had the right sign in 15 of the 15 of 0.2 eV or more. It missed 34 binding energies by 0.20 eV on average, or 0.05% (RPBE by 0.26 eV and PBEsol by 0.27 eV), and by 0.7 at most. In a change of those from one species or surface to another it missed by 0.29 eV, or 23% of the changes' mean size. That met our own marks. It had no case like this one, with such a species on this sort of substrate, so these values' errors may be larger. The scale of Al is set in a metallic crystal, and carries over to other materials less well. On such scales r²SCAN's binding energies of gases were off from measurements by -0.1 to +0.1 eV for Sn, -1.2 to -0.3 eV for Ti, -1.1 to -0.3 eV for Cr, +0.3 to +0.4 eV for Fe and +0.2 to +0.9 eV for Co (at most 0.3%), and no other element was tested. A distance between such a line and another element's has that error too, and shifts between like compounds should be surer. On the molecules by which we chose the PAW files, r²SCAN's shifts differed on average from those of all-electron PySCF, whose whole core relaxes, by 0.04 eV for Ge (1%; 5 molecules; 0.10 eV in the final-state part alone), 0.08 eV for Ni (8%; 3 molecules; 0.23 eV in the final-state part alone) and 0.15 eV for Al (6%; 6 molecules; 0.09 eV in the final-state part alone). In tests on Al, Cu or Ru, a line moved by 0.02 eV on average and 0.07 at most with the holes twice as far apart, at the same coverage (6 holes, in PBEsol); by 0.01 eV on average and 0.02 at most with a finer k-mesh (6 holes, in PBEsol); by 0.04 eV on average and 0.14 at most with a cutoff of 600 eV and exact projectors (6 holes, in r²SCAN). At the top of a tall species the holes' distance moved one by 0.11 eV. No thicker slab of a metal was tested. No shift of a surface species from a free molecule was checked against measurements, and such a one also has the error of the face's vacuum level. The lines are for this coverage, and include the field of the species in the other cells. In three PBEsol tests outside metals, a quarter of the coverage moved a line by 0.14 to 0.37 eV, or 14 to 27% of the species' change to the vacuum level. A line also depends on its structure: bonds 0.02 Å shorter moved one molecule's Hf 4f by 0.22 eV.", "substrate": {"about": "Its own lines are of a hole in a supercell of 128 atoms of the bulk crystal, at the slab's calculated lattice. The scales' crystals have lattices of their own, so even a pure metal's line can differ a little from the one that sets its scale.", "binding_energy_eV": {"Ni 2p3/2": {"r²SCAN": 852.87, "RPBE": 852.87, "PBEsol": 852.87}, "Al 2p3/2": {"r²SCAN": 72.42, "RPBE": 72.48, "PBEsol": 72.46}}, "clean_face's_work_function_eV": {"r²SCAN": 4.83, "RPBE": 4.62, "PBEsol": 4.81}, "work_function_with_the_species_in_r²SCAN_eV": 4.57}, "lines": [{"line": "Ge 3d5/2", "atom": "Ge1", "which_is": "Ge in GeH3, bonded to 3 H, and to 2 Ni of the surface", "atoms_like_it_with_itself": 1, "bond_lengths_ang": {"H": [1.54, 1.54, 1.74], "surface Ni": [2.37, 2.43]}, "height_over_the_clean_face's_outermost_heavy_atom_ang": 1.9, "binding_energy_eV": {"r²SCAN": 29.46, "RPBE": 29.56, "PBEsol": 29.53}, "shifts": [{"from": "free GeH4's Ge bonded to 4 H", "eV": {"r²SCAN": -2.56, "RPBE": -2.68, "PBEsol": -2.5}, "initial-state_part_in_r²SCAN_eV": 0.92, "final-state_part_in_r²SCAN_eV": -3.48}], "in_r²SCAN": {"bader_charge_without_and_with_the_hole_e": [0.69, 0.5], "species'_gain_of_bader_electrons_with_the_hole": 0.9, "correction_for_the_hole's_images_already_included_eV": -0.01}}, {"line": "Ni 2p3/2", "atom": "Ni2", "which_is": "surface Ni bonded to H, 6 Al and 4 Ni, and to Ge of the species", "atoms_like_it_with_itself": 2, "bond_lengths_ang": {"H": [1.6], "Al": [2.49, 2.51, 2.51, 2.52, 2.55, 2.57], "Ni": [2.87, 2.88, 2.91, 2.93], "species Ge": [2.43]}, "height_over_the_clean_face's_outermost_heavy_atom_ang": 0.0, "binding_energy_eV": {"r²SCAN": 853.02, "RPBE": 853.0, "PBEsol": 853.0}, "shifts": [{"from": "the substrate's own line", "eV": {"r²SCAN": 0.15, "RPBE": 0.13, "PBEsol": 0.13}, "initial-state_part_in_r²SCAN_eV": 0.16, "final-state_part_in_r²SCAN_eV": -0.01}], "in_r²SCAN": {"bader_charge_without_and_with_the_hole_e": [-1.3, -0.55], "range_of_the_like_atoms'_initial-state_shifts_from_this_one_eV": [0.0, 0.13], "correction_for_the_hole's_images_already_included_eV": 0.0}}, {"line": "Ni 2p3/2", "atom": "Ni3", "which_is": "surface Ni bonded to H, 6 Al and 4 Ni", "atoms_like_it_with_itself": 1, "bond_lengths_ang": {"H": [1.67], "Al": [2.4, 2.44, 2.49, 2.5, 2.51, 2.51], "Ni": [2.79, 2.81, 2.82, 2.85]}, "height_over_the_clean_face's_outermost_heavy_atom_ang": -0.1, "binding_energy_eV": {"r²SCAN": 852.73, "RPBE": 852.72, "PBEsol": 852.72}, "shifts": [{"from": "the substrate's own line", "eV": {"r²SCAN": -0.14, "RPBE": -0.15, "PBEsol": -0.15}, "initial-state_part_in_r²SCAN_eV": -0.15, "final-state_part_in_r²SCAN_eV": 0.01}], "in_r²SCAN": {"bader_charge_without_and_with_the_hole_e": [-1.44, -0.68], "correction_for_the_hole's_images_already_included_eV": 0.0}}], "agreement_of_the_functionals": {"shifts_whose_sign_they_agree_on": 3, "shifts_whose_sign_they_disagree_on": 0, "their_mean_span": "0.07 eV, or 7% of the shifts' mean size"}, "clean_face's_top_atoms'_binding_energies_in_r²SCAN_eV": ["Ni bonded to 6 Al and 4 Ni, 0.2 Å deep: 852.50", "Ni bonded to 8 Al and 6 Ni, 2.1 Å deep: 852.83"], "structure": {"about": "In Å, with z along the outward normal. The atoms with lines are numbered, and the rest of the species and the slab's nearest atoms follow.", "cell_ang": [[11.43, 0.0, 0.0], [-5.715, 8.082, 0.0], [0.0, 0.0, 19.0]], "atoms": ["Ge1 0.00 0.00 0.00", "Ni2 1.51 -0.03 -1.91", "Ni3 -4.15 -0.02 -2.07", "H 1.71 -0.06 -0.32", "H -0.07 -1.22 0.94", "H 0.02 1.23 0.92", "H -2.80 0.24 -1.12", "Ni -1.36 -0.01 -1.95", "Al -2.76 -0.02 -4.03", "Al -5.61 -0.02 -4.02", "Al 2.97 -2.05 -1.94", "Al -2.78 -2.10 -1.95", "Al -5.62 -2.04 -1.90", "Al 2.93 -0.02 -3.97", "Al -2.78 2.08 -1.94", "Al 2.96 2.01 -1.94", "Al -5.62 2.01 -1.91", "Al 0.08 -0.02 -3.99", "Al 0.05 -2.12 -1.99", "Al 0.06 2.09 -1.99", "Ni -4.20 -2.03 -4.03", "Ni -4.19 2.00 -4.03", "Ni -7.00 -0.01 -2.11", "Ni 1.51 -2.02 -4.00", "Ni 1.51 1.98 -4.01"]}, "run_times": ["the ground state of a slab in VASP, in PBEsol and then RPBE and then r²SCAN (69 atoms): 956 s on 16 vCPUs (AMD EPYC).", "a core hole of a slab in VASP, in PBEsol and then RPBE and then r²SCAN, 3 runs (69 atoms): 627 to 1,023 s each on 16 vCPUs (AMD EPYC, Intel Xeon)."]}